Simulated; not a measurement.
{"formula": "K2Dy(CO3)(PO4)", "space_group": "P2_1/m", "property": "refractive index and optical absorption", "method": {"name": "r²SCAN by independent particles, moved to HSE06's gap, without excitons, local fields, phonons or spin–orbit coupling", "program": "our DFT code", "known_error": "We have no test with 4f electrons held in the core, and in our tests on 54 other crystals with direct gaps over 1.2 eV, it missed the refractive index measured below the gap by 3% on average."}, "notes": ["The 4f electrons of Dy are held in the core, so every transition from or to them is missing, and the real crystal can absorb light below these onsets.", "The onsets share the error of HSE06's gap. In our tests on 19 crystals other than halides to which it gave over 6 eV, HSE06 missed the measured gap, mostly an edge of absorption, by 0.65 eV on average, and was usually too narrow.", "The remaining notes are on the crystal's structure and ground state.", "Dy is calculated as trivalent, with its 4f electrons held in the core, so their moment and levels are left out. Its PAW file is pslibrary's, regenerated with an added f projector that was set by agreement with VASP.", "The gap in r²SCAN is usually too narrow, but the 4f levels that are left out, above all Pr's and Tb's, can really lie inside a wide gap, and make the real one narrower still."], "structure": {"cell": {"a": 5.631, "b": 7.076, "c": 10.003, "beta": 90.34}, "sites": [["K", "4f", 0.2586, 0.0194, 0.2159], ["Dy", "2e", 0.2031, 0.25, 0.6212], ["C", "2e", 0.2555, 0.25, 0.893], ["P", "2e", 0.7108, 0.25, 0.4336], ["O", "2e", 0.046, 0.25, 0.8373], ["O", "2e", 0.2895, 0.25, 0.0162], ["O", "2e", 0.432, 0.25, 0.8073], ["O", "2e", 0.4353, 0.25, 0.4389], ["O", "2e", 0.8109, 0.25, 0.5786], ["O", "4f", 0.2023, 0.5705, 0.638]], "relaxed_in": "r²SCAN", "starting_structure": "a calculated one from the Materials Project"}, "values": {"refractive_index_at_long_wavelengths": 1.54, "electronic_permittivity": 2.37, "refractive_index_at_589_nm": 1.55, "refractive_index_at_589_nm_by_polarisation": {"along b": 1.51, "at 15° from a": 1.56, "at 15° from c": 1.58}, "birefringence_at_long_wavelengths": 0.069, "birefringence_at_589_nm": 0.072, "abbe_number": 66, "onset_of_direct_absorption_at_1_per_μm_eV": 7.13, "onset_above_band_gap_eV": 0.89, "onset_of_direct_absorption_at_10_per_μm_eV": 8.04, "direct_absorption_at_589_nm_per_μm": 0, "efficiency_of_an_ideal_solar_cell_0.5_μm_thick_by_direct_absorption_percent": 0.0}, "ground_state": {"method": "r²SCAN", "program": "our DFT code", "energy_above_hull_meV_per_atom": 56, "magnetic_order_without_4f_moments": "none"}, "notes_on_the_results": {"notes": ["Every transition is moved up by 1.15 eV, which makes the least direct gap 6.29 eV, as in HSE06. The band gap in HSE06 is 6.23 eV, and without phonons nothing is absorbed between the two.", "The transition across r²SCAN's least direct gap, at Γ, is forbidden or nearly so: its Kane energy 2|p|²/m is under 0.01 eV. The first transition at that point whose mean Kane energy is 1 eV or more lies 1.83 eV higher.", "Direct absorption that is under 1 per μm, but can still matter in a thick piece, begins at the least direct gap of 6.29 eV.", "Some polarisation reaches 1 per μm at 7.09 eV, and at 7.31 eV all of them do, a spread of 0.22 eV. The first polarisation lies at 29° from a and the last at 24° from c, 85° apart.", "Up to 13 eV, the mean ε₂, smoothed by 0.1 eV, has peaks of 2.2 at 8.7 eV, 2.7 at 9.8 eV and 2.2 at 10.3 eV."]}, "run_times": {"this_property": ["Our DFT code, HSE06 single point with band energies (24 atoms, 18 k-points, bands at 6 k-points): 2.0 min on 16 vCPUs (AMD EPYC).", "Our DFT code, r²SCAN single point with independent-particle optics (24 atoms, 40 k-points, 171 bands, k·p interpolation between the k-points): 41 s on 4 vCPUs (AMD EPYC).", "Our DFT code, r²SCAN single point with independent-particle optics (24 atoms, 40 k-points, 1 k-point for the optics, 60 empty bands): 21 s on 4 vCPUs (AMD EPYC).", "Together these used 36 vCPU-minutes."]}}